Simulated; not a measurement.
{"formula": "W3Se4S2", "space_group": "P-6m2", "property": "point defect", "of": {"defect": "N on S's site"}, "method": {"name": "r²SCAN+rVV10 supercell at one k-point, searched from several starting structures in PBEsol, corrected for its size, and set against HSE06's band edges", "program": "VASP 6.6.1, with our DFT code for the band edges and the permittivity, and pydefect 0.10.1 for the correction", "known_error": "Twenty-four acceptors' levels were 0.26 eV from measured ones on average, and mostly too deep; formation energies were 0.5 eV off for Schottky and Frenkel pairs, nearly all in halides, and a like calculation of neutral oxygen vacancies was 0.8 eV off."}, "notes": ["Charges from +1 to −1 were calculated, in a supercell of 81 atoms whose images lie 9.8 Å apart. There, at one mean-value k-point, away from Γ, VASP relaxed seven defect structures with PBEsol, and then, with r²SCAN+rVV10, the best at each charge that the defect held. A relaxation stops, often at its first step in the second functional, once it is predicted to gain under 4 meV more in the first or 8 meV in the second, and that gain is counted. One that runs out of steps may have up to 50 meV left. The size correction (after Kumagai and Oba) uses a static permittivity of 5.3 to 13.9 by axis.", "N₂ is taken as no richer than at 1000 K and 1 bar, and all else is at 0 K.", "Only the nearest neighbours are listed, so longer bonds may be left out.", "The remaining notes are on the crystal's structure and ground state.", "With spin–orbit coupling a gap in r²SCAN+rVV10 is usually too narrow, so it needn't be nearer the real one than the gap without."], "caution": "Some of these results are doubtful; see the notes after them.", "values": {"host_band_gap_eV": 1.07, "stable_charges": [0, -1], "transition_levels": [{"charges": "0/-1", "above_valence_band_eV": 0.22, "below_conduction_band_eV": 0.86}], "formation_energy_with_fermi_level_at_valence_band_top_eV": {"0": 1.52, "-1": 1.74}, "formation_energy_with_fermi_level_in_mid_gap_eV": 1.2, "growth_for_these_energies": {"favours_the_defect": "most", "chemical_potentials_from_elements_at_0_K_eV": {"N": -1.03, "S": -1.36}, "in_equilibrium_with": ["the phases into which the crystal would decompose, in its place", "N₂ gas at 1000 K and 1 bar", "solid WS₂ from the Materials Project", "solid WN from OQMD"]}, "unpaired_electrons": {"0": 1, "-1": 0}}, "structure": {"cell": {"a": 3.253, "c": 20.001}, "sites": [["W", "1a", 0, 0, 0], ["W", "2h", "1/3", "2/3", 0.3197], ["Se", "2g", 0, 0, 0.2356], ["Se", "2g", 0, 0, 0.4038], ["S", "2h", "1/3", "2/3", 0.0768]], "relaxed_in": "r²SCAN+rVV10", "starting_structure": "a calculated one from the Alexandria database"}, "ground_state": {"method": "r²SCAN+rVV10", "program": "our DFT code", "energy_above_hull_meV_per_atom": 21, "magnetic_order": "none"}, "notes_on_the_results": {"notes": ["The perfect crystal gains by a distortion that a defect or a carrier set off in another calculation, so it is probably unstable at 0 K, and these numbers are for the undistorted form.", "Aligned by the mean electrostatic potential, HSE06's valence-band top lies 0.21 eV below r²SCAN+rVV10's, and its conduction-band bottom 0.10 eV above r²SCAN+rVV10's, whose gap is 0.77 eV with the supercell's settings. These values leave out spin–orbit coupling, which narrows the ground state's gap by 0.14 eV. Unless it is said below, a deep level stays put while those edges move, so its depth changes by that edge's shift.", "At a charge of 0 the hole has a wide orbital made of the band's own states, so that hole's energy is counted from the valence-band top, and moves with it from r²SCAN to HSE06.", "At a charge of −1, it has 3 W at 2.05 Å, where S had 3 W at 2.43 Å, and lies 0.5 Å off the site. At a charge of 0, with one unpaired electron and 48% of the atoms' spin on three W and one N, it has 3 W at 2.04 Å, where S had 3 W at 2.43 Å, and lies 0.5 Å off the site.", "These energies put the crystal 21 meV per atom above its competing phases of other formulas, which is within the functional's error, so it is taken as level with them, which narrows the chemical potentials' range or fixes them.", "The following capture's numbers are only for information, and aren't settled, since a carrier has a wide orbital, which so small a cell confines. At a charge of 0 the defect can capture an electron from the conduction-band bottom, which frees 0.86 eV. The atoms then move, by 0.5 amu^½ Å in mass-weighted distance, and give 0.03 eV to phonons, so the emission peaks at 0.83 eV. They relax too little within the cell for the phonons' energy to be told from noise, but by a classical estimate the band is 0.08 eV wide at half its height at 300 K. As it came, that energy is 51 meV, for a Huang–Rhys factor of 0.5, which is only for information. The two states' parabolas cross 6.9 eV up, which is the classical barrier to capture without light. Any error in HSE06's gap passes into these energies.", "These further numbers aren't settled. At a charge of 0 the search for a trapped hole found one that is bound by 0.37 eV, but only 12% of it lies on its leading atom. The distortion that traps the hole costs 0.04 eV, so that its light would peak at 0.66 eV.", "The remaining notes are on the crystal's structure and ground state.", "At its size, the gap in r²SCAN+rVV10 is typically 20 to 40% too narrow, by our tests, and can be under half the real one."]}, "run_times": {"this_property": ["Our DFT code, r²SCAN single point, 2 runs (9 atoms): 12 s (98 k-points) and 19 s (288 k-points) on 4 vCPUs (AMD EPYC).", "Our DFT code, r²SCAN single point with band energies, 3 runs (9 atoms, 200 k-points): from 18 s (bands at 6 k-points) to 24 s (bands at 79 k-points) on 4 vCPUs (AMD EPYC), summing to 65 s.", "Our DFT code, HSE06 single point with band energies (9 atoms, 128 k-points, bands at 3 k-points): 1.8 min on 16 vCPUs (Intel Xeon).", "Our DFT code, HSE06 single point (9 atoms, 128 k-points): 55 s on 16 vCPUs (Intel Xeon).", "Our DFT code, r²SCAN single point with band energies (9 atoms, 162 k-points, bands at 4 k-points): 13 s on 4 vCPUs (Intel Xeon).", "Our DFT code, r²SCAN DFPT Γ-point phonons, permittivity and Born charges with their ground state (9 atoms, 200 k-points, further k-points of its own for the field's response): 65 s on 16 vCPUs (Intel Xeon).", "pydefect, finite-size charge corrections, 13 runs: 2 to 7 s each on 4 vCPUs, summing to 46 s.", "Its runs, timed or not, include those on the perfect crystal, and any on an element, but not those behind its hull of competing phases."]}}